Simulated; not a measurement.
{"formula": "V3Ir", "space_group": "Pm-3n", "property": "sound speeds, the Debye temperature, and rough estimates of the thermal conductivity", "method": {"name": "Christoffel's equation for sound, starting from the crystal as relaxed in BEEF-vdW", "program": "VASP 6.6.1", "run_in": "BEEF-vdW", "by_quantity": ["Debye temperature, longitudinal speed of sound, transverse speed of sound: BEEF-vdW, from the elastic constants"], "in_general": "The elastic constants, from strained cells in the ground state's own method, give the speeds and the Debye temperature. Cahill's model gives the conductivity of a glass, and Slack's formula a rough one for the crystal, with no scattering calculated and the anharmonicity guessed from Poisson's ratio. In our test on 51 measured crystals, with r²SCAN's elastic constants, Slack's was typically off by a factor of 2.6, either way. The ground state's own program gives the stresses. Our own scripts fit the elastic constants to them, and apply the published formulas."}, "structure": {"cell": {"a": 4.788}, "sites": [["V", "6c", 0.25, 0, 0.5], ["Ir", "2a", 0, 0, 0]], "relaxed_in": "BEEF-vdW", "starting_structure": "a measured one from the Crystallography Open Database"}, "values": {"longitudinal_sound_speed_of_a_polycrystal_in_km/s": 6.16, "shear_sound_speed_of_a_polycrystal_in_km/s": 3.41, "Debye_mean_of_the_sound_speeds_in_km/s": 3.78, "highest_sound_speed_in_any_direction_in_km/s": 6.55, "lowest_sound_speed_in_any_direction_in_km/s": 3.11, "acoustic_impedance_of_a_polycrystal_in_MRayl": 64.3, "Debye_temperature_from_the_elastic_constants_in_K": 471, "least_lattice_thermal_conductivity_at_300_K_by_Cahill's_model_in_W/(m_K)": 1.08, "lattice_thermal_conductivity_at_300_K_by_Slack's_formula_in_W/(m_K)": null}, "notes_on_the_results": {"notes": ["Sound, from the elastic constants by VASP's BEEF-vdW: in a polycrystal 6.16 km/s lengthwise and 3.41 in shear, from a bulk modulus of 234 GPa, a shear modulus of 122 GPa and a density of 10.44 g/cm³. Its acoustic impedance is 64.3 MRayl.", "The three waves' speeds in km/s are 6.55, 3.11 and 3.11 along a. Over all directions they range from 3.11 to 6.55.", "Debye temperature: 471 K, from a mean speed of 3.78 km/s, which is over the single crystal's directions and weights the slowest waves most.", "Cahill's model gives 1.08 W/(m K) at 300 K for the conductivity that its lattice would have as a glass, which is roughly the least that it could have.", "In BEEF-vdW it is a metal, whose electrons carry and scatter heat, so Slack's estimate is left out."]}, "run_times": {"this_calculation": ["The learned potential PET-OMat, finite-difference Hessian to precondition DFT's relaxation, 2 runs (8 atoms): 12 s each on 4 vCPUs (AMD EPYC).", "VASP, BEEF-vdW relaxation in a fixed cell for the elastic constants, 2 runs (8 atoms, 14×14×14 k-mesh, 3 steps): 22 to 28 min each on 16 vCPUs (AMD EPYC).", "Together these used 14 vCPU-hours."]}}